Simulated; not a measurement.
{"formula": "Pd6Te", "space_group": "R-3m", "property": "phonon-limited electrical resistivity", "method": {"name": "An attempt at harmonic phonons and their coupling to the electrons by linear response in PBEsol, with spin–orbit coupling", "program": "dft", "known_error": "In our tests on 16 heavy metals it gave 0.6 to 1.3 times the measured resistivities, and typically 0.85 times."}, "notes": ["The second relaxation has no spin–orbit coupling.", "It's in PBEsol since we don't run r²SCAN's linear response with spin–orbit coupling."], "values": {"resistivity_300K_microohm_cm": null}, "structure": {"cell": {"a": 4.487, "c": 19.151}, "sites": [["Pd", "6c", 0, 0, 0.1403], ["Pd", "6c", 0, 0, 0.2876], ["Pd", "6c", 0, 0, 0.4327], ["Te", "3a", 0, 0, 0]], "relaxed_in": "r²SCAN", "starting_structure": "a calculated one from the Alexandria database"}, "ground_state": {"method": "r²SCAN", "program": "dft", "energy_above_hull_meV_per_atom": 43, "magnetic_order": "none"}, "notes_on_the_results": {"notes": ["No value is given. In PBEsol it has an imaginary harmonic phonon, of 1.5i meV at q = (0.25, 0.25, 0) in the reciprocal axes of the cell that is given, which is small enough to be an error of the meshes or the functional. In that phonon, Pd has 82% of the atoms' mean square displacement and Te 18%. That displacement is 69% along c and 31% in the plane of a and b. Of the mean square motion between Pd and its nearest neighbours (Pd and Te), nearly all is across the bonds. There were 2 runs, in which the phonons' mesh, the k-points and the Fermi surface's mesh stood for supercells of the following widths. At 12, 36 and 96 Å, a calculated phonon was imaginary, at 1.6i meV. At 12, 48 and 96 Å, a calculated phonon was imaginary, at 1.5i meV. For the linear response, the crystal was first relaxed again in PBEsol, where its volume is 2.7% smaller."]}, "run_times": {"this_property": ["PBEsol single point, 2 runs (7 atoms): 5 s (108 k-points) and 13 s (864 k-points) on 4 vCPUs (AMD EPYC).", "PBEsol relaxation (7 atoms, 338 k-points, 5 steps): 12 s on 4 vCPUs (AMD EPYC).", "PBEsol+SOC DFPT electron–phonon coupling with its ground state, Boltzmann resistivity and Eliashberg equations, completed despite an imaginary phonon, 2 runs (7 atoms, 16-point q-mesh, 8,192-point fine k- and q-mesh): 32 min (1,024 k-points) and 36 min (432 k-points) on 60 vCPUs (AMD EPYC).", "Together these used 68 vCPU-hours."]}}